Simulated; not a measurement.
{"formula": "Ti2BiSb", "space_group": "Pbcm", "property": "relaxed structure and formation energy", "method": {"name": "r²SCAN", "program": "our DFT code", "known_error": "On compounds other than oxides and halides in our tests, it missed measured formation enthalpies by 0.06 eV per atom and volumes by 1.6% on average. Its competing phases and elements may have used any of our builds. Put on one zero, their energies agreed within 0.13 meV per atom in nine of ten, but about one magnetic run in fifty ended in another state."}, "notes": ["A learned potential took the relaxation's first steps, and DFT finished it. No distortion of lower symmetry was looked for, except any that an order of spins or orbitals brings, so the crystal may be unstable against one.", "The values with spin–orbit coupling rest on a further run, with no atom moved and the spins started along c. All the others leave it out. In our tests on six compounds, our DFT code and VASP differed by 0.01 eV per atom on average in the coupling's effect on the formation energy.", "The hull is built from a list of measured and predicted phases of these elements, in the same method. Most of those were relaxed by a learned potential and then loosely by DFT, which in a few left the potential's cell as it was.", "In our tests the cohesive energies of 22 transition metals missed by 0.4 eV per atom on average, and a compound carries its elements' errors in proportion.", "Without spin–orbit coupling, which lowers free atoms of Tl, Pb, Bi and Po, the cohesive energy is too high.", "The states at the Fermi level are averaged over about 0.1 eV.", "A label such as Ti1 counts that element's sites, in the structure's order.", "r²SCAN can give a metal moments that are too large, or that the real one lacks, and can choose the wrong order."], "structure": {"cell": {"a": 8.21, "b": 7.142, "c": 6.267}, "sites": [["Ti", "4c", 0.1117, 0.25, 0], ["Ti", "4c", 0.64, 0.25, 0], ["Bi", "4d", 0.3766, 0.0888, 0.25], ["Sb", "4d", 0.1247, 0.576, 0.25]], "relaxed_in": "r²SCAN", "before_relaxation": {"source": "a calculated one from the Alexandria database", "space_group": "Pbcm", "cell": {"a": 8.281, "b": 7.172, "c": 6.235}, "sites": [["Ti", "4c", 0.1117, 0.25, 0], ["Ti", "4c", 0.6405, 0.25, 0], ["Bi", "4d", 0.3769, 0.0901, 0.25], ["Sb", "4d", 0.1245, 0.5768, 0.25]]}}, "values": {"formation_energy_eV_per_atom": -0.397, "energy_above_hull_meV_per_atom": 18, "cohesive_energy_eV_per_atom": 3.95, "band_gap_eV": 0.0, "states_at_fermi_level_per_eV_per_atom": 0.66, "unenhanced_sommerfeld_coefficient_mJ_per_K2_per_mol_of_atoms": 1.56, "density_g_per_cm3": 7.71, "volume_Å3_per_atom": 22.97, "magnetic_order": "antiferromagnetic", "kind_of_order_is_decided_in_this_method": true, "net_moment_μB_per_formula_unit": 0.0, "formation_energy_with_spin_orbit_eV_per_atom": -0.38, "band_gap_with_spin_orbit_eV": 0.0, "states_at_fermi_level_with_spin_orbit_per_eV_per_atom": 0.66, "dimensions_of_bonding": 3, "is_polar": false, "nearest_neighbours_Å": {"Ti–Sb": 2.78, "Ti–Bi": 2.89}, "neighbours": {"Ti1": "4 Sb (2 at 2.79 and 2 at 2.81 Å), 2 Bi at 2.92 Å and 2 Ti at 3.13 Å", "Ti2": "2 Sb at 2.78 Å, 4 Bi (2 at 2.89 and 2 at 2.91 Å) and 2 Ti at 3.13 Å", "Bi": "6 Ti (2 at 2.89, 2 at 2.91 and 2 at 2.92 Å) [distorted trigonal prism]", "Sb": "6 Ti (2 at 2.78, 2 at 2.79 and 2 at 2.81 Å) [distorted trigonal prism]"}, "shortest_distances_of_other_pairs_Å": {"Bi–Bi": 3.89, "Sb–Sb": 3.9, "Bi–Sb": 3.93}, "lowest_mixture_of_other_formulas": [{"formula": "Ti5Sb3", "space_group": "Pnma", "share_of_atoms": 0.667, "formation_energy_eV_per_atom": -0.562, "structure_is_from": "the Materials Project"}, {"formula": "TiBi2", "space_group": "I4/mcm", "share_of_atoms": 0.25, "formation_energy_eV_per_atom": -0.164, "structure_is_by_analogy": true}, {"formula": "Bi", "share_of_atoms": 0.083}], "energy_above_that_mixture_meV_per_atom": 18}, "notes_on_the_results": {"notes": ["The formation energy is relative to ω-Ti (lower in r²SCAN than its usual form), rhombohedral Bi and rhombohedral Sb.", "Another structure of this formula, one built by analogy with a form of Ti₂SbP, in space group P6_3/mmc, lies 83 meV per atom above the crystal."]}, "run_times": {"relaxation_and_ground_state": ["The learned potential PET-MAD, first guess at the structure, which DFT may not use (16 atoms): 12 s on 4 vCPUs (AMD EPYC).", "Our DFT code, r²SCAN single point, 3 runs (16 atoms): from 30 s (96 k-points, light settings) to 53 s (24 k-points, spin-polarised) on 4 vCPUs (Intel Xeon), summing to 1.9 min.", "Our DFT code, r²SCAN single point, 64 runs (spin-polarised): from 13 s (16 atoms, 96 k-points, light settings) to 2.1 min (16 atoms, 240 k-points) on 16 vCPUs, summing to 50 min.", "Our DFT code, r²SCAN relaxation, 6 runs (spin-polarised, 5 steps): from 35 s to 65 s (both of those: 16 atoms, 120 k-points) on 16 vCPUs, summing to 5.0 min.", "Our DFT code, r²SCAN single point with band energies (32 atoms, 120 k-points, bands at 84 k-points, spin-polarised): 3.1 min on 16 vCPUs (Intel Xeon).", "Our DFT code, r²SCAN single point with density of states (32 atoms, 24 k-points, 192-point k-mesh for the density of states, spin-polarised): 48 s on 16 vCPUs (AMD EPYC).", "Our DFT code, r²SCAN+SOC single point with density of states (32 atoms, 24 k-points, 192-point k-mesh for the density of states): 30 min on 16 vCPUs (AMD EPYC).", "Together these used 24 vCPU-hours."]}}